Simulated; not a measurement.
{"formula": "KCaTiCl6", "space_group": "C2/c", "property": "a calculation that gave no result", "of": {"calculation": "magnetocrystalline anisotropy", "settings": {"functional": "r2SCAN", "self-consistent": false}}, "method": {"name": "magnetocrystalline anisotropy, for the crystal as relaxed in r²SCAN+U+rVV10 (U = 1.4 eV on Ti)", "program": "dft"}, "notes": ["The remaining notes are on the crystal's structure and ground state.", "The crystal's structure is within 0.1 Å of space group P-31c.", "In our tests on five chlorides and bromides, the gap in r²SCAN with a U was up to 1.5 eV too narrow.", "r²SCAN+U+rVV10 can choose the wrong magnetic order, or give one to a crystal that really has none.", "A U can give moments to a compound with one d electron that really has none, as it does the metal SrVO₃, and VO₂, whose ions really pair.", "With a U, an order of the d orbitals can distort a crystal far more than it really does."], "caution": "The crystal's structure or ground state is in some doubt; see the notes after the results.", "structure": {"cell": {"a": 6.793, "b": 11.656, "c": 12.925, "beta": 90.34}, "sites": [["K", "4a", 0, 0, 0], ["Ca", "4e", 0, 0.3326, 0.25], ["Ti", "4e", 0, 0.6679, 0.25], ["Cl", "8f", 0.1324, 0.4844, 0.8608], ["Cl", "8f", 0.1623, 0.193, 0.8614], ["Cl", "8f", 0.2064, 0.1754, 0.3604]], "relaxed_in": "r²SCAN+U+rVV10 (U = 1.4 eV on Ti)", "starting_structure": "a calculated one from the Alexandria database"}, "ground_state": {"method": "r²SCAN+U+rVV10", "program": "dft", "energy_above_hull_meV_per_atom": 14, "magnetic_order": "ferromagnetic", "kind_of_order_is_decided_in_this_method": false}, "notes_on_the_results": {"notes": ["The anisotropy is not settled, since second variation couldn't be solved, and self-consistent runs alone aren't made for an order of so low a symmetry. The finest k-mesh has 32 points, with a smearing of 0.05 eV.", "The remaining notes are on the crystal's structure and ground state.", "The crystal's relaxation began in space group P-31c with 18 atoms in the primitive cell, and didn't keep that symmetry.", "The magnetic order is undecided, since the lowest states are too close to rank with confidence."]}, "run_times": {"this_calculation": ["r²SCAN single point with force-theorem magnetic anisotropy, stopped by an error (18 atoms, 24 k-points, spin-polarised): 59 s on 16 vCPUs (Intel Xeon).", "r²SCAN single point (18 atoms, 24 k-points, spin-polarised): 60 s on 4 vCPUs (Intel Xeon).", "r²SCAN single point (18 atoms, 32 k-points, spin-polarised): 28 s on 16 vCPUs (Intel Xeon).", "pymatgen, Ewald sums of magnetic dipoles: 1 s on 4 vCPUs (Intel Xeon).", "Together these used 27 vCPU-minutes."]}}